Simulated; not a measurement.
{"series": "The residual resistivity of Co (hcp) with O between the sites", "what_changes": "their number", "about": "These values are gathered from the members' own records, and the series may have further members that aren't given here. A pair of members is compared in the methods that have both. The methods disagree on it if two put it in opposite orders, each by more than any stated margin, and it's otherwise too close to tell if one is within that margin. Signs are counted likewise. A percentage is null where the mean size is within the margin. Agreement between methods doesn't show that they're right.", "quantities": [{"quantity": "the residual resistivity, in µΩ·cm", "methods_and_checks": ["The Kubo–Greenwood formula on plane-wave DFT in VASP, with our own extrapolation from an added scattering rate η to none, in three random supercells of about 200 sites, with their atoms at rest after relaxations by a learned potential and then PBEsol. That potential alone chose the place between the sites. The cells' scatter leaves a value unsure by several per cent or more, in all the methods alike, so close members' order is unsure. We didn't calculate whether a crystal would hold so much disorder. We compared about 680 of our results with about 3 defects for each 100 sites, in PBEsol, with the dilute limit by another method and program, which they needn't match exactly. In hosts with ample carriers, about 530 defects with no spin gave a median of 0.99 times that limit, with four fifths between 0.78 and 1.22 times, and all between 0.3 and 2.5. Another 70 weak scatterers, whose limit is under 5 µΩ·cm, gave 0.8 to 2.3 times, and 34 that were run with spin 0.2 to 1.9. In semimetals and other hosts with few carriers, 46 gave 0.1 to 3.3 times. That leaves out the cases that we call unresolved and ten whose guests lay in another place, and no larger amount was compared. The functionals share these errors, so their spread is no bound on them. This method narrowly passed its lab check on crystals. r²SCAN (or PBEsol, for three with moments) was off by a factor of 1.32 on average, where our limit for passing is 1.35, against the measured residual resistivities of 21 crystals with 2 to 26% of vacancies or solutes. It gave 0.6 to 1.3 times the measured value, but 3.5 times for one nitride whose perfect crystal is unstable. It put in the right order all ten pairs that differ only in amount, and whose measured values differ by over 20%. None had interstitials or exchanged atoms, and none was of NiAl, TiN, Ru, Mo, Rh or Ir."], "members": [{"member": "3.1 for each 100 of all its sites", "note": "Its moments began parallel, and its electrons' spins never flip. Unaligned moments or spin–orbit coupling could raise the value. r²SCAN tends to overestimate metals' moments. The methods differ by over 30%.", "PBEsol": 37.6, "r²SCAN": 28.7, "LDA": 39.7}, {"member": "6.2 for each 100 of all its sites", "note": "Its moments began parallel, and its electrons' spins never flip. Unaligned moments or spin–orbit coupling could raise the value. r²SCAN tends to overestimate metals' moments.", "PBEsol": 66.3, "r²SCAN": 54.9, "LDA": 67.2}, {"member": "12.0 for each 100 of all its sites", "note": "Its moments began parallel, and its electrons' spins never flip. Unaligned moments or spin–orbit coupling could raise the value. r²SCAN tends to overestimate metals' moments.", "PBEsol": 108.0, "r²SCAN": 102.0, "LDA": 106.0}], "agreement": {"margin": 2.0, "all methods": {"on_each_member's_sign": {"agree": 3, "disagree": 0}, "on_each_pair's_order": {"agree": 3, "disagree": 0}}, "r²SCAN against PBEsol": {"on_each_member's_sign": {"agree": 3, "disagree": 0}, "on_each_pair's_order": {"agree": 3, "disagree": 0}, "mean_difference": -8.77, "mean_absolute_difference_as_percent_of_the_mean_size": 12.4, "mean_absolute_difference_in_changes_between_members_as_percent_of_their_mean_size": 7.7}, "LDA against PBEsol": {"on_each_member's_sign": {"agree": 3, "disagree": 0}, "on_each_pair's_order": {"agree": 3, "disagree": 0}, "mean_difference": 0.333, "mean_absolute_difference_as_percent_of_the_mean_size": 2.4, "mean_absolute_difference_in_changes_between_members_as_percent_of_their_mean_size": 5.8}}}]}